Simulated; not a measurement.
{"material": "amorphous Si₉₄B₆ oxide", "family": "silicate glasses and oxynitrides", "design": {"base": "Si", "second": "B", "second_percent": 6, "third": null, "third_percent": 0, "fourth": null, "fourth_percent": 0, "nitrogen": 0}, "nominal_atomic_percent": {"B": 2.02, "O": 66.33, "Si": 31.65}, "method": "One cell of this glass, which learned potentials quenched from the melt and DFT then relaxed. One cell's values scatter about the glass's. Springs kept the hot anions from pairing. So fast a quench leaves more disorder than a real glass has, and the composition may really crystallise or unmix. VASP then calculated the cells in r²SCAN+rVV10 at one k-point, without spin. A learned potential proposes how the ions follow a strain or a field, and directions in which it slides are pinned. That can leave one cell's modulus a fifth too high. The moduli are Voigt's averages, an upper bound. Neighbours are counted within 1.32 times the cation's usual distance to its three nearest anions, and their means are over the cations. The mean bond length averages each kind of bond's median. The formation energy is from the elements' crystals and molecules, with no correction. The electrons' responses are plain r²SCAN's. The spectrum is of independent electrons on a finer mesh, with the empty bands raised by HSE06's shift. Tauc's line is fitted where α is 30,000 to 200,000 per cm, and no gap is given where it ends well below the cells' lowest transitions. The index is at 633 nm, from ε∞ in a finite field, with that spectrum's dispersion.", "check_against_measurements": {"summary": "Against measurements on dense films and bulk glasses of oxides and oxynitrides, this method's mean error, and its root-mean-square error in a change, were: density 1% low and 5% (45 cases); Young's modulus 18% low and 21% (29 cases); index 1% high and 3% (34 cases); dielectric constant κ 3% low and 37% (76 cases); Tauc gap 13% low and 23% (31 cases, and 1 with no value). Over amorphous materials of all sorts, they were 1% high and 2% for 50 bond lengths, and 1% high and 13% for 53 coordination numbers. No formation energy or thermal conductivity was compared.", "properties": {"density": {"bar": "met", "least_change_taken_as_resolved": "12%"}, "Young's modulus": {"bar": "missed, with an error in a change of 21% (23% among films), against a bar of 11% and 64% for predicting no change", "least_change_taken_as_resolved": "26%"}, "refractive index": {"bar": "missed, with an error in a change of 4.1% among films, against a bar of 3.5% and 19% for predicting no change", "least_change_taken_as_resolved": "7%"}, "dielectric constant κ": {"bar": "missed, with an error in a change of 37% (45% among films), against a bar of 15% and 90% for predicting no change", "least_change_taken_as_resolved": "57%"}, "Tauc gap": {"bar": "missed, with an error in a change of 23%, against a bar of 9% and 39% for predicting no change", "least_change_taken_as_resolved": "26%"}, "mean bond length": {"bar": "missed, with an error in a change of 2.7% among films, against a bar of 2% and 22% for predicting no change", "least_change_taken_as_resolved": "4%"}, "mean coordination number": {"bar": "missed, with an error in a change of 13% (15% among films), against a bar of 10% and 69% for predicting no change", "least_change_taken_as_resolved": "17%"}}}, "atoms_in_the_cell": {"B": 2, "O": 67, "Si": 32}, "density_g_per_cm3": 2.325, "youngs_modulus_gpa": 73.581, "mean_coordination": 3.941, "mean_bond_length_angstrom": 1.61, "formation_energy_ev_per_atom": -2.978, "bulk_modulus_gpa": 46.598, "shear_modulus_gpa": 29.746, "failures": [], "structure_from_the_learned_potential": {"cubic_cell_side_angstrom": 11.257, "positions_angstrom": {"B": [[2.441, 9.892, 3.726], [11.081, 2.895, 4.916]], "O": [[2.918, 1.73, 3.309], [5.058, 3.122, 7.927], [2.667, 0.288, 1.015], [10.034, 2.659, 5.765], [2.155, 10.818, 7.673], [7.337, 5.837, 8.827], [5.017, 8.53, 4.277], [5.099, 7.394, 8.729], [3.163, 9.016, 0.227], [1.052, 2.325, 5.157], [7.443, 1.243, 3.585], [1.94, 4.074, 0.525], [11.196, 10.069, 8.619], [10.869, 3.707, 3.85], [10.07, 10.251, 6.308], [9.39, 1.353, 1.626], [0.588, 8.477, 11.187], [3.315, 6.543, 3.659], [8.187, 7.847, 2.011], [4.8, 9.213, 6.75], [2.98, 1.934, 8.986], [0.188, 4.92, 10.125], [2.543, 6.528, 10.875], [8.676, 3.567, 7.896], [1.257, 5.979, 7.997], [7.294, 6.8, 4.201], [2.995, 10.05, 4.969], [0.019, 3.604, 7.865], [7.259, 8.433, 9.614], [0.642, 1.602, 2.033], [6.273, 1.919, 5.869], [2.888, 8.94, 2.856], [0.796, 5.854, 2.95], [4.299, 5.146, 1.091], [1.328, 6.209, 5.409], [10.072, 1.199, 7.946], [1.14, 8.422, 6.835], [5.301, 1.899, 10.286], [9.908, 5.855, 8.279], [3.366, 6.98, 6.815], [3.611, 10.852, 9.785], [7.131, 11.059, 10.298], [1.51, 10.77, 3.28], [6.036, 6.526, 10.955], [2.539, 4.199, 4.119], [7.929, 10.465, 2.013], [5.366, 11.068, 4.702], [6.883, 1.471, 1.045], [2.113, 8.55, 9.144], [5.009, 7.515, 1.902], [10.351, 9.32, 1.855], [8.611, 10.327, 8.408], [8.108, 8.333, 6.228], [8.204, 5.657, 6.346], [4.514, 0.628, 7.397], [5.095, 10.907, 0.587], [9.095, 9.308, 4.065], [11.094, 2.438, 11.007], [11.138, 11.126, 0.153], [6.843, 5.581, 1.962], [9.301, 9.419, 10.764], [3.665, 2.48, 5.729], [3.838, 4.244, 9.98], [5.914, 6.837, 6.362], [10.662, 4.403, 1.304], [9.338, 5.699, 3.056], [7.714, 10.923, 5.677]], "Si": [[3.132, 5.031, 11.227], [0.045, 5.081, 8.542], [6.081, 0.724, 11.122], [4.784, 7.629, 7.171], [7.942, 6.444, 2.787], [6.472, 7.036, 9.514], [1.336, 9.47, 8.059], [8.481, 5.201, 7.868], [10.821, 1.289, 0.868], [10.702, 9.565, 0.3], [1.974, 0.785, 2.392], [7.928, 0.831, 2.091], [10.01, 10.843, 7.819], [5.552, 6.173, 1.174], [8.74, 9.682, 5.578], [3.595, 10.566, 0.118], [8.048, 9.811, 9.82], [2.097, 8.086, 10.697], [6.723, 0.677, 4.924], [2.547, 2.669, 4.586], [4.889, 2.065, 6.698], [0.368, 3.934, 0.111], [7.401, 6.935, 5.779], [4.575, 9.766, 5.237], [1.764, 6.918, 6.785], [9.995, 2.717, 7.386], [4.311, 2.832, 9.355], [10.723, 4.926, 2.816], [2.002, 5.704, 4.027], [4.072, 7.861, 3.153], [8.871, 9.232, 2.48], [3.283, 0.414, 8.446]]}}, "structure_relaxed_by_dft": {"cubic_cell_side_angstrom": 11.247, "positions_angstrom": {"B": [[2.444, 9.897, 3.733], [11.074, 2.89, 4.907]], "O": [[2.927, 1.731, 3.3], [5.055, 3.135, 7.925], [2.664, 0.286, 1.012], [10.028, 2.649, 5.76], [2.164, 10.806, 7.652], [7.326, 5.834, 8.816], [5.019, 8.529, 4.288], [5.075, 7.371, 8.732], [3.161, 9.003, 0.224], [1.06, 2.325, 5.146], [7.453, 1.235, 3.589], [1.933, 4.061, 0.536], [11.194, 10.062, 8.614], [10.857, 3.704, 3.843], [10.065, 10.241, 6.299], [9.385, 1.347, 1.615], [0.582, 8.458, 11.168], [3.309, 6.555, 3.651], [8.166, 7.836, 2.002], [4.807, 9.212, 6.763], [2.967, 1.939, 8.969], [0.197, 4.916, 10.115], [2.537, 6.518, 10.871], [8.67, 3.56, 7.896], [1.259, 5.979, 7.985], [7.284, 6.798, 4.198], [2.992, 10.042, 4.982], [0.023, 3.604, 7.851], [7.235, 8.428, 9.603], [0.645, 1.61, 2.025], [6.282, 1.929, 5.871], [2.91, 8.959, 2.851], [0.801, 5.845, 2.928], [4.289, 5.139, 1.105], [1.32, 6.199, 5.394], [10.069, 1.197, 7.943], [1.13, 8.416, 6.817], [5.284, 1.898, 10.28], [9.898, 5.849, 8.276], [3.358, 6.99, 6.787], [3.603, 10.846, 9.776], [7.123, 11.058, 10.285], [1.506, 10.773, 3.287], [6.035, 6.506, 10.953], [2.55, 4.201, 4.11], [7.917, 10.455, 1.998], [5.359, 11.07, 4.704], [6.871, 1.479, 1.05], [2.115, 8.54, 9.129], [5.022, 7.509, 1.905], [10.337, 9.302, 1.856], [8.606, 10.317, 8.398], [8.101, 8.321, 6.236], [8.201, 5.644, 6.336], [4.523, 0.636, 7.399], [5.094, 10.892, 0.59], [9.067, 9.296, 4.062], [11.086, 2.427, 10.982], [11.136, 11.105, 0.158], [6.836, 5.557, 1.974], [9.285, 9.411, 10.753], [3.669, 2.481, 5.725], [3.824, 4.243, 9.976], [5.908, 6.829, 6.365], [10.64, 4.389, 1.297], [9.338, 5.708, 3.056], [7.702, 10.911, 5.69]], "Si": [[3.123, 5.024, 11.228], [0.049, 5.08, 8.532], [6.073, 0.728, 11.115], [4.776, 7.622, 7.171], [7.934, 6.435, 2.787], [6.456, 7.026, 9.512], [1.34, 9.461, 8.042], [8.471, 5.194, 7.862], [10.816, 1.283, 0.861], [10.688, 9.546, 0.298], [1.974, 0.789, 2.388], [7.923, 0.832, 2.087], [10.006, 10.831, 7.813], [5.55, 6.157, 1.182], [8.729, 9.67, 5.58], [3.593, 10.554, 0.118], [8.032, 9.802, 9.807], [2.095, 8.075, 10.682], [6.724, 0.682, 4.929], [2.557, 2.67, 4.578], [4.894, 2.075, 6.695], [0.364, 3.923, 0.108], [7.394, 6.924, 5.777], [4.576, 9.766, 5.25], [1.757, 6.913, 6.767], [9.988, 2.712, 7.38], [4.3, 2.835, 9.348], [10.713, 4.919, 2.807], [2.002, 5.702, 4.012], [4.082, 7.866, 3.152], [8.853, 9.221, 2.476], [3.28, 0.418, 8.435]]}}, "run_times": ["melt and quench on the learned potential PET-MAD-S 1.6, 6 runs (101 atoms): 6,610 to 9,599 s each on 4 vCPUs (AMD EPYC).", "r²SCAN+rVV10 relaxation in VASP, 6 runs (101 atoms): 222 to 418 s each on 16 vCPUs (AMD EPYC, Intel Xeon).", "r²SCAN response to a field in VASP, 4 runs (101 atoms): 760 to 2,223 s each on 16 vCPUs (AMD EPYC, Intel Xeon).", "r²SCAN response to a field in VASP (again, by damped steps, as the Born charges had missed their sum rule), 2 runs (101 atoms): 896 to 1,574 s each on 16 vCPUs (AMD EPYC, Intel Xeon).", "r²SCAN+rVV10 force constants in VASP, 4 runs (101 atoms): 462 to 653 s each on 16 vCPUs (Intel Xeon).", "r²SCAN+rVV10 elastic constants in VASP, 5 runs (101 atoms): 602 to 903 s each on 16 vCPUs (AMD EPYC, Intel Xeon).", "HSE06 levels in VASP, 4 runs (101 atoms): 121 to 210 s each on 16 vCPUs (AMD EPYC, Intel Xeon).", "r²SCAN optical spectrum in VASP, 4 runs (101 atoms): 443 to 631 s each on 16 vCPUs (AMD EPYC, Intel Xeon).", "r²SCAN+rVV10 elastic constants in VASP, with no result: 966 s on 16 vCPUs (AMD EPYC)."]}